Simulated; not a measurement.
{"formula": "AsP2", "space_group": "C2/m", "property": "Bader charges", "method": {"name": "r²SCAN+rVV10, with Bader's analysis of the density", "program": "our DFT code", "known_error": "In our tests on over 100 crystals, our DFT code's and VASP's mean charges of an element differed by 0.01 e in the median, and by about 0.3 e at most, in perchlorates, where our DFT code's match a calculation with all the electrons."}, "notes": ["Sites are numbered by element in the order of the structure's list, and are given only where an element's atoms differ by 0.05 e or more.", "A Bader charge is not an oxidation state: in a salt it's usually smaller, and in an alloy it also counts how the atoms share the space.", "Our own script averages the atoms' charges, and gives any maximum of the density on a bond between two like atoms of a non-metal or metalloid to those atoms.", "Electrons between the atoms, as in an electride, count as an atom's unless the density has a maximum there."], "structure": {"cell": {"a": 13.883, "b": 3.142, "c": 8.013, "beta": 127.44}, "sites": [["As", "4i", 0.111, 0, 0.1006], ["P", "4i", 0.1162, 0, 0.8132], ["P", "4i", 0.4809, 0, 0.618]], "relaxed_in": "r²SCAN+rVV10", "starting_structure": "a calculated one from the Alexandria database"}, "values": {"mean_charges_e": {"As": 0.1, "P": -0.05}, "charges_of_unlike_sites_e": {"P1": -0.09, "P2": -0.02}, "mean_basin_volumes_Å3": {"As": 26.9, "P": 21.0}}, "ground_state": {"method": "r²SCAN+rVV10", "program": "our DFT code", "energy_above_hull_meV_per_atom": 123, "magnetic_order": "none"}, "run_times": {"this_property": ["Our DFT code, r²SCAN+rVV10 single point with Bader charges (6 atoms, 648 k-points): 12 s on 16 vCPUs (AMD EPYC)."]}}